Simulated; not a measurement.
{"formula": "Ca8PtAg2", "space_group": "C2/m", "property": "electric field gradients and quadrupole couplings", "method": {"name": "r²SCAN", "program": "dft", "known_error": "These runs use's own PAW data, which differ from the ground state's."}, "notes": ["The gradients are for atoms at rest. Vzz is the tensor's principal value of largest size. A coupling is the size of eQVzz/h, for the isotope's tabulated quadrupole moment Q (Stone, IAEA, INDC(NDS)-0833, 2021). A site's number counts its element's sites in the structure's order.", "Spin–orbit coupling is left out, which can move the gradients at and beside Pt. In our tests it moved some heavy elements' by next to nothing, and Bi's in Bi₂Se₃ by over half.", "We haven't compared a gradient at Pt with measurement, so the known error doesn't cover it."], "caution": "Some of these results are doubtful; see the notes after them.", "values": {"sites": {"Ca1": {"Vzz_1e21_V_per_m2": -2.6, "asymmetry": 0.01, "isotope": "43Ca", "quadrupole_coupling_size_MHz": 2.56, "highest_NQR_line_MHz": 0.549}, "Ca2": {"Vzz_1e21_V_per_m2": -2.05, "asymmetry": 0.26, "isotope": "43Ca", "quadrupole_coupling_size_MHz": 2.02, "highest_NQR_line_MHz": 0.43}, "Ca3": {"Vzz_1e21_V_per_m2": -0.32, "asymmetry": 0.78, "isotope": "43Ca", "quadrupole_coupling_size_MHz": 0.312, "highest_NQR_line_MHz": 0.062}, "Ca4": {"Vzz_1e21_V_per_m2": 1.7, "asymmetry": 0.44, "isotope": "43Ca", "quadrupole_coupling_size_MHz": 1.68, "highest_NQR_line_MHz": 0.353}, "Pt": {"Vzz_1e21_V_per_m2": -3.03, "asymmetry": 0.74, "Vzz_axis": "towards a neighbouring Ca"}, "Ag": {"Vzz_1e21_V_per_m2": -1.14, "asymmetry": 0.13}}}, "structure": {"cell": {"a": 18.969, "b": 5.197, "c": 7.173, "beta": 106.06}, "sites": [["Ca", "4i", 0.0888, 0, 0.4191], ["Ca", "4i", 0.1565, 0, 0.9645], ["Ca", "4i", 0.2893, 0, 0.6845], ["Ca", "4i", 0.4691, 0, 0.1955], ["Pt", "2a", 0, 0, 0], ["Ag", "4i", 0.3138, 0, 0.2797]], "relaxed_in": "r²SCAN", "starting_structure": "a calculated one from the Alexandria database"}, "ground_state": {"method": "r²SCAN", "program": "dft", "energy_above_hull_meV_per_atom": 62, "magnetic_order": "none"}, "notes_on_the_results": {"notes": ["At Pt, a coarser mesh of k-points changes the gradient by 7%.", "By Löwdin's projections in the DFT code, Pt's d orbitals hold 9.19 electrons, and dxy + dx²−y² − (dxz + dyz)/2 − dz² is 0.00, with z along the axis of Vzz. These counts move charge from anions to cations, so they compare only between sites with like neighbours, and to about 0.03 electron. A positive imbalance makes Vzz more positive, but uneven p orbitals, which aren't counted, often outweigh it.", "The gradient at Pt is what is left of large parts that cancel.", "At Ca1, Ca2, Ca3, Ca4 and Ag, a coarser mesh of k-points may change the gradient by up to a quarter, or by 0.04 × 10²¹ V/m² where it is small."]}, "run_times": {"this_property": ["r²SCAN single point with electric field gradients (11 atoms, 576 k-points): 2.5 min on 4 vCPUs (Intel Xeon).", "r²SCAN single point with electric field gradients on a coarser k-mesh as a check (11 atoms, 280 k-points): 87 s on 4 vCPUs (Intel Xeon).", "r²SCAN single point (11 atoms, 280 k-points): 13 s on 16 vCPUs (AMD EPYC).", "Together these used 19 vCPU-minutes."]}}